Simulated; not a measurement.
{"formula": "Rb3BiBr6", "space_group": "Pnma", "property": "orbital make-up of the electronic states", "method": {"name": "r²SCAN+rVV10, with Löwdin's projections of the states", "program": "our DFT code", "known_error": "In our tests on 61 crystals, our DFT code and VASP agreed within 0.05 eV on a centre and 1 point on a share nine times in ten, but another choice of orbitals often changes a share by 10 to 60% of itself, and typically moves a centre by 0.1 eV, or by 0.3 for an early metal's d and 0.7 for a metal's p."}, "notes": ["Our DFT code projects the states on free atoms' orbitals, made orthogonal by Löwdin's method, and our own script averages over energy, so counts and shares are approximate.", "A shell's centre is the mean energy of the middle 80% of its filled states, over all its element's atoms, and its marks are the means around their 10% and 90% points. Its count includes its share of the bonds, so a formally empty shell has one too.", "Energies are from the valence-band top, and states are counted down to −17 eV. A shell may have gaps between its marks, so its centre is a mean and needn't be a level. Weight in a distant band can pull a mark far out, and the centre too.", "The shares of the highest filled and the lowest empty state are means over any states that are degenerate with them. Those within 0.3 eV can differ, since a flatter band nearby can outweigh that state.", "The rest of the states lies in shells that aren't named, such as most elements' outer s, or in no orbital, as between the atoms. Most metals' empty p shells aren't projected on, so their neighbours' counts and shares take in part of that weight.", "These states are calculated without spin–orbit coupling, which would split Bi 6p, Br 4p and Rb 4p.", "The remaining notes are on the crystal's structure and ground state.", "Without spin–orbit coupling, the gap in r²SCAN+rVV10 of a compound of Pb, Bi or Po can be far wider than the real one, as it is in PbTe and Bi₂Te₃.", "With spin–orbit coupling a gap in r²SCAN+rVV10 is usually too narrow, so it needn't be nearer the real one than the gap without."], "caution": "The crystal's structure or ground state is in some doubt; see the notes after the results.", "values": {"filled_shells": {"Rb 4p": {"electrons_per_atom": 6.0, "centre_eV": -9.46, "lower_mark_eV": -9.5, "upper_mark_eV": -9.4}, "Bi 6s": {"electrons_per_atom": 2.0, "centre_eV": -9.22, "lower_mark_eV": -12.6, "upper_mark_eV": -2.5}, "Bi 6p": {"electrons_per_atom": 2.0, "centre_eV": null, "lower_mark_eV": null, "upper_mark_eV": -2.7}, "Br 4p": {"electrons_per_atom": 5.6, "centre_eV": -1.33, "lower_mark_eV": -2.8, "upper_mark_eV": -0.6}}, "shares_within_0.3_eV_of_the_valence_band_top_percent": {"Br 4p": 87, "Bi 6s": 12, "the rest": 1}, "shares_within_0.3_eV_of_the_conduction_band_bottom_percent": {"Bi 6p": 60, "Br 4p": 26, "the rest": 14}, "shares_of_the_highest_filled_state_percent": {"Br 4p": 88, "Bi 6s": 11, "the rest": 1}, "shares_of_the_lowest_empty_state_percent": {"Bi 6p": 60, "Br 4p": 24, "the rest": 16}}, "structure": {"cell": {"a": 13.166, "b": 26.709, "c": 8.397}, "sites": [["Rb", "8d", 0.0102, 0.1578, 0.0752], ["Rb", "8d", 0.1565, 0.1597, 0.5668], ["Rb", "8d", 0.1779, 0.5449, 0.5673], ["Bi", "4a", 0, 0, 0], ["Bi", "4c", 0.3324, 0.25, 0.9949], ["Br", "4c", 0.0305, 0.25, 0.357], ["Br", "4c", 0.1331, 0.25, 0.8571], ["Br", "8d", 0.0707, 0.0484, 0.289], ["Br", "8d", 0.1088, 0.6706, 0.2888], ["Br", "8d", 0.1187, 0.0683, 0.8196], ["Br", "8d", 0.1718, 0.5634, 0.9959], ["Br", "8d", 0.2258, 0.6704, 0.7099]], "relaxed_in": "r²SCAN+rVV10", "starting_structure": "a calculated one from the Materials Project"}, "ground_state": {"method": "r²SCAN+rVV10", "program": "our DFT code", "energy_above_hull_meV_per_atom": 0, "magnetic_order": "none"}, "notes_on_the_results": {"notes": ["Part of Bi 6p lies far down, among the s bands, which pull its lower mark down to −12.5 eV, and can pull its centre too, which comes out at −3.83 eV, so neither is given as a value.", "The highest energy at which Rb 4p holds most of the states is −9.20 eV, and the next band begins 5.85 eV above that.", "The remaining notes are on the crystal's structure and ground state.", "The ground state's band edges weren't searched for again with spin–orbit coupling, so its gap with that may be too wide."]}, "run_times": {"this_property": ["Our DFT code, r²SCAN+rVV10 single point with density of states (80 atoms, 3×3×3 k-mesh, 105-point k-mesh for the density of states): 14 min on 16 vCPUs (Intel Xeon)."]}}